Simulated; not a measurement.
{"formula": "La4NSe2S", "space_group": "P2/m", "property": "Bader charges", "method": {"name": "r²SCAN+rVV10, with Bader's analysis of the density", "program": "our DFT code", "known_error": "In our tests on over 100 crystals, our DFT code's and VASP's mean charges of an element differed by 0.01 e in the median, and by about 0.3 e at most, in perchlorates, where our DFT code's match a calculation with all the electrons."}, "notes": ["A Bader charge is not an oxidation state: in a salt it's usually smaller, and in an alloy it also counts how the atoms share the space.", "Our own script averages the atoms' charges, and gives any maximum of the density on a bond between two like atoms of a non-metal or metalloid to those atoms.", "Electrons between the atoms, as in an electride, count as an atom's unless the density has a maximum there."], "structure": {"cell": {"a": 7.115, "b": 4.06, "c": 7.27, "beta": 108.62}, "sites": [["La", "2m", 0.2369, 0, 0.7802], ["La", "2n", 0.2168, 0.5, 0.209], ["N", "1a", 0, 0, 0], ["Se", "1f", 0, 0.5, 0.5], ["Se", "1g", 0.5, 0, 0.5], ["S", "1e", 0.5, 0.5, 0]], "relaxed_in": "r²SCAN+rVV10", "starting_structure": "a calculated one from the Alexandria database"}, "values": {"mean_charges_e": {"La": 1.57, "N": -1.89, "Se": -1.41, "S": -1.56}, "mean_basin_volumes_Å3": {"La": 22.5, "N": 18.4, "Se": 32.0, "S": 26.6}}, "ground_state": {"method": "r²SCAN+rVV10", "program": "our DFT code", "energy_above_hull_meV_per_atom": 37, "magnetic_order": "none"}, "run_times": {"this_property": ["Our DFT code, r²SCAN+rVV10 single point with Bader charges (8 atoms, 420 k-points): 11 s on 16 vCPUs (AMD EPYC)."]}}